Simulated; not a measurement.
{"formula": "K3Sr2NpO6", "space_group": "C2/m", "property": "orbital make-up of the electronic states", "method": {"name": "r²SCAN+U (U = 1 eV on Np), with Löwdin's projections of the states", "program": "dft", "known_error": "We haven't tested it with a U on an f shell, and without a U another choice of orbitals often changes a share by 10 to 60% of itself, and typically moves a centre by 0.1 eV, or by 0.3 for an early metal's d and 0.7 for a metal's p."}, "notes": ["The DFT code projects the states on free atoms' orbitals, made orthogonal by Löwdin's method, and our own script averages over energy, so counts and shares are approximate.", "A shell's centre is the mean energy of the middle 80% of its filled states, over all its element's atoms, and its marks are the means around their 10% and 90% points. Its count includes its share of the bonds, so a formally empty shell has one too.", "What a shell has below the lowest energy that is counted, as in the 2s bands of N, O and F, is left out, so its count can be short.", "Energies are from the valence-band top, and states are counted down to −12 eV, or −17 for K 3p. A shell may have gaps between its marks, so its centre is a mean and needn't be a level. Weight in a distant band can pull a mark far out, and the centre too.", "The U lowers the filled states of the shell that it acts on and raises the empty ones, so these figures depend on its size.", "In reality the 5f states of Np are much changed by spin–orbit coupling and by correlation, which are left out, so their figures are only a rough guide.", "The shares of the highest filled and the lowest empty state are means over any states that are degenerate with them. Those within 0.3 eV can differ, since a flatter band nearby can outweigh that state.", "The rest of the states lies in shells that aren't named, such as most elements' outer s, or in no orbital, as between the atoms. Most metals' empty p shells aren't projected on, so their neighbours' counts and shares take in part of that weight.", "The empty d shell of Sr is projected on for the shares, and not for the counts.", "The d shells of Sr and Np are wide enough to take in part of the neighbours' states, so their weight in the filled states can be too high.", "The remaining notes are on the crystal's structure and ground state.", "The ground state's moments on neptunium are the spins alone, without the orbital moments that spin–orbit coupling brings. The real moments on neptunium, and their order, may be quite different, or they may vanish.", "With spin–orbit coupling a gap in r²SCAN+U is usually too narrow, so it needn't be nearer the real one than the gap without.", "r²SCAN+U can choose the wrong magnetic order, or give one to a crystal that really has none."], "caution": "The crystal's structure or ground state is in some doubt; see the notes after the results.", "values": {"filled_shells": {"K 3p": {"electrons_per_atom": 6.0, "centre_eV": -13.83, "lower_mark_eV": -14.1, "upper_mark_eV": -13.6}, "Np 6d": {"electrons_per_atom": 1.6, "centre_eV": -3.5, "lower_mark_eV": -3.8, "upper_mark_eV": -3.0}, "Np 5f": {"electrons_per_atom": 3.6, "centre_eV": -1.61, "lower_mark_eV": -2.9, "upper_mark_eV": -0.1}, "O 2p": {"electrons_per_atom": 5.0, "centre_eV": -2.6, "lower_mark_eV": -3.6, "upper_mark_eV": -1.7}}, "shares_within_0.3_eV_of_the_valence_band_top_percent": {"Np 5f": 72, "O 2p": 24, "Sr 4d": 1, "the rest": 2}, "shares_within_0.3_eV_of_the_conduction_band_bottom_percent": {"Np 5f": 80, "O 2p": 13, "Sr 4d": 3, "the rest": 4}, "shares_of_the_highest_filled_state_percent": {"Np 5f": 70, "O 2p": 28, "Sr 4d": 1, "the rest": 2}, "shares_of_the_lowest_empty_state_percent": {"Np 5f": 73, "O 2p": 12, "Sr 4d": 6, "the rest": 9}, "other_spins_edge_below_the_valence_band_top_eV": 1.59, "other_spins_edge_above_the_conduction_band_bottom_eV": 0.58, "top_and_bottom_have_opposite_spins": false}, "structure": {"cell": {"a": 6.287, "b": 10.838, "c": 6.517, "beta": 108.7}, "sites": [["K", "2a", 0, 0, 0], ["K", "4g", 0, 0.333, 0], ["Sr", "4h", 0, 0.1669, 0.5], ["Np", "2d", 0, 0.5, 0.5], ["O", "4i", 0.2734, 0, 0.6907], ["O", "8j", 0.2119, 0.3548, 0.6943]], "relaxed_in": "r²SCAN+U (U = 1 eV on Np)", "starting_structure": "a calculated one from the Alexandria database"}, "ground_state": {"method": "r²SCAN+U", "program": "dft", "energy_above_hull_meV_per_atom": 0, "magnetic_order": "ferromagnetic", "kind_of_order_is_decided_in_this_method": false}, "notes_on_the_results": {"notes": ["The highest energy at which K 3p holds most of the states is −13.59 eV, and the next band begins 9.55 eV above that.", "The remaining notes are on the crystal's structure and ground state.", "The magnetic order is undecided, since the lowest states are too close to rank with confidence.", "The gap depends on the order: in r²SCAN+U and on the same k-points, another state, with opposed spins and no net moment, has a gap that is 0.08 eV wider.", "The electrons with a U may settle in several states, and this is the lowest that a search found in this cell."]}, "run_times": {"this_property": ["r²SCAN+U single point with density of states, 2 runs (12 atoms, 100 k-points, 1,089-point k-mesh for the density of states, spin-polarised): 1.7 to 1.8 min each on 16 vCPUs (Intel Xeon).", "Of these, the runs added for the analysis of the shells (methods run: r²SCAN+U) used 27 vCPU-minutes.", "Of these, the runs added for the analysis of the band edges (methods run: r²SCAN+U) used 28 vCPU-minutes.", "A calculation may also rest on runs that weren't added for it."]}}